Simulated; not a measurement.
{"step": "Si2Cl6* → SiCl2SiCl3* + Cl*", "face": "hexagonal MoSi₂(10-11)", "about": "Part of a network of reactions for the thermal atomic layer deposition of MoSi2 on itself. The slab was cut from the crystal at rev-vdW-DF2's lattice (a = 4.612, c = 6.600 Å), and is 6.8 Å thick, with its lowest 45% of atoms held and Si outermost. In rev-vdW-DF2 it had the lowest surface energy, by only 0.7%, of 24 endings of 6 low-index faces that aren't polar, each in its smallest cell, at chemical potentials midway between those of the film's equilibria with its two neighbouring solids. In rev-vdW-DF2's tests of this slab with Cl, CO and an adatom, a finer k-mesh than the energies' moved an energy of adsorption by up to 0.02 eV (1.5%), a wider cell (where the site was the same) by 0.02 eV (1.3%), and more held layers by 0.03 eV (2.0%), where the percentages are of those energies' mean size. The solid MoSi2 of a cycle's reactions is the usual form, against which this one's static energy is +0.028 eV an atom in rev-vdW-DF2. The film is taken to be this form of the crystal, though it may grow in another, or be amorphous.", "method": "Plane-wave PAW DFT in our DFT code. rev-vdW-DF2 made the structures and vibrations, from starts that learned potentials proposed, and r²SCAN+rVV10, optB88-vdW and RPBE are single points on those structures. optB88-vdW is close kin to rev-vdW-DF2, so their agreement shows little, and RPBE has no dispersion, so it binds large fragments too weakly. A star marks what is adsorbed. Each fragment is alone in its cell on a clean face, where a film that grows is crowded and rough. Energies are electronic, with no zero-point energy unless they say so. The slab is Mo18Si42, with its lowest 27 atoms held, in a cell of 1.07 nm² by 25 Å, with a dipole correction. Its k-mesh is 2×2 shifted for structures and 3×3 for energies, which are extrapolated from a Gaussian smearing of 0.2 eV. Each energy had a search for lower electronic states. rev-vdW-DF2's also tested for a magnet, and the other methods have spin only where it found one. Wavenumbers are with the slab held still, so by the reduced mass the stretch of a bond to one of its atoms is too low, by up to about half where that atom is much the lighter. Reactants and products are each at their lowest found, and apart, from runs that aren't among those timed here. For a metal complex that any cycle doses, a whole silane, H2, O2, O3 and N2O, that is only among the forms in which it lands from the gas. Free molecules and solids were relaxed in rev-vdW-DF2 too, in cells and meshes of their own, and each method has one cutoff for them and the slab. Atoms count as bonded within 1.22 times the sum of their covalent radii plus 0.1 Å, and hollows of different stacking aren't told apart.", "search": "The learned potential PET-MAD began 18 scans and 40 guesses with the bonds half made, and refined the lowest, which it also tried at 24 other places. Another learned potential climbed from 32 copies of the lowest tops. DFT tried 2 of the lowest paths, and a lower one may exist. Moves between sites and conformers are taken to be faster than the step. One calculator jumped between all these structures, which is the likely cause of any warning on its trajectory's energy.", "known_errors": ["Against 15 barriers of small molecules on Ru, Rh, Ir and NiAl, derived from measurements (three are those of functionals that match molecular beams, one of them RPBE), the mean absolute error was 0.41 eV (46% of the mean size) in rev-vdW-DF2, 0.50 (55%) in r²SCAN+rVV10, 0.35 (39%) in optB88-vdW and 0.16 (18%) in RPBE. On average rev-vdW-DF2 put the 7 from the gas 0.56 eV (77%) too low, the 5 splittings on the surface 0.29 eV (31%) too low and the 3 recombinations 0.28 eV (22%) too high. In rev-vdW-DF2, 29 differences between them of over 0.2 eV (0.87 on average) were 58% off, and 86% had the right sign. So rev-vdW-DF2 missed our pass mark (0.2 eV and 25%, with differences under 50% off and 85% right in sign). RPBE met it. Trends between faces are barely tested. No measured case had a halogen, a precursor or a large ligand, or was on Mo or a silicide.", "A random 162 steps were searched again on PET-MAD alone, about three times as hard and from another seed. In rev-vdW-DF2 its top was over 0.1 eV lower (about 14% of a typical barrier) in 24, and that much higher in 11. Only 10 of the lower ones were converged saddles that lead to the products, and those were at most 0.5 eV lower.", "As a test of the program alone, VASP made r²SCAN+rVV10 single points on the same structures for 1099 steps of smaller fragments without spin. Its barriers differed from our DFT code's by a mean 0.004 eV (0.6% of their mean size), and by at most 0.03."], "outcome": "The top is a saddle that was converged on DFT's forces, with a negative curvature along its mode. DFT relaxations from its two sides gave the structures before and after it. Those could stop at 0.05 eV/Å, so either may be a shelf and no true minimum.", "top_above_the_reactants_eV": {"rev-vdW-DF2": 0.65, "r²SCAN+rVV10": 0.74, "optB88-vdW": 0.71, "RPBE": 1.17, "range": "0.52 eV, 64% of their mean size (0.09 eV without RPBE)"}, "top_above_the_free_molecule_eV": {"rev-vdW-DF2": 0.09, "r²SCAN+rVV10": 0.18, "optB88-vdW": -0.01, "RPBE": 1.5, "range": "1.51 eV, 339% of their mean size (0.19 eV without RPBE)", "signs": "too near zero to tell"}, "reaction_energy_eV": {"rev-vdW-DF2": -0.94, "r²SCAN+rVV10": -0.96, "optB88-vdW": -0.82, "RPBE": -0.07, "range": "0.89 eV, 128% of their mean size (0.14 eV without RPBE)", "signs": "agree"}, "rates": {"about": "By transition-state theory, at kT/h over the highest in free energy of the top and the two sides, with no tunnelling, diffusion or count of equivalent paths. Where two fragments meet, a constant is per site, and is to be multiplied by both coverages. The adsorbate's atoms vibrate harmonically on a rigid slab, with imaginary modes and those under 50 cm⁻¹ raised to that, which understates the entropy of what is loosely bound.", "°C": [200, 300, 400], "forward": {"rev-vdW-DF2_zero_point_change_to_the_top_eV": -0.03, "rev-vdW-DF2_prefactor_over_the_top_at_300_°C_per_s": "1.1e+12", "log10_rate_constant_per_s": {"rev-vdW-DF2": [5.4, 6.6, 7.4], "r²SCAN+rVV10": [4.4, 5.8, 6.7], "optB88-vdW": [4.7, 6.0, 6.9], "RPBE": [-0.1, 2.0, 3.5], "range": [5.5, 4.6, 3.9], "range_without_RPBE": [1.0, 0.8, 0.7]}}, "backward": {"rev-vdW-DF2_zero_point_change_to_the_top_eV": 0.0, "rev-vdW-DF2_prefactor_over_the_top_at_300_°C_per_s": "5.1e+12", "log10_rate_constant_per_s": {"rev-vdW-DF2": [-4.1, -1.2, 0.9], "r²SCAN+rVV10": [-5.4, -2.3, 0.0], "optB88-vdW": [-3.6, -0.7, 1.3], "RPBE": [-0.5, 1.8, 3.4], "range": [4.9, 4.1, 3.4], "range_without_RPBE": [1.8, 1.6, 1.3]}}, "from_the_gas": {"about": "Of an ideal gas that is trapped at every collision, and then either leaves or takes this step, on 15 sites a nm².", "collisions_per_site_and_s_at_10_Pa": [4900.0, 4500.0, 4100.0], "log10_chance_per_collision": {"rev-vdW-DF2": [-6.2, -5.9, -5.6], "r²SCAN+rVV10": [-7.2, -6.7, -6.3], "optB88-vdW": [-5.2, -5.0, -4.9], "RPBE": [-21.3, -18.3, -16.2], "range": [16.1, 13.3, 11.3], "range_without_RPBE": [2.0, 1.7, 1.4]}}}, "in_rev-vdW-DF2": {"apart": {"Si2Cl6*": "no bond to the slab", "Cl*": "Cl to 1 Mo and 1 Si", "SiCl2SiCl3*": "Si to 1 Mo and 1 Si"}, "along_the_path": {"before": {"eV_against_the_top_on_the_structures_mesh": -0.65, "parting_Si5–Cl7_Å": 2.06, "bonded": "no bond to the slab"}, "top": {"eV_against_the_top_on_the_structures_mesh": 0.0, "parting_Si5–Cl7_Å": 2.32, "bonded": "Si to 1 Si; Cl to 1 Si"}, "after": {"eV_against_the_top_on_the_structures_mesh": -1.05, "parting_Si5–Cl7_Å": 3.65, "bonded": "Si to 1 Si; Cl to 1 Si"}}, "at_the_top": {"bonds_to_the_slab_Å": {"Si5–Si(s)": [2.77], "Cl7–Si(s)": [2.35]}, "own_bonds_Å": {"Cl1–Si2": 2.04, "Si2–Cl3": 2.05, "Si2–Cl4": 2.06, "Si2–Si5": 2.37, "Si5–Cl6": 2.12, "Si5–Cl7": 2.32, "Si5–Cl8": 2.08}, "bader_charge_e": -0.42, "bader_charges_e": {"Cl1": -0.71, "Si2": 2.11, "Cl3": -0.73, "Cl4": -0.73, "Si5": 1.74, "Cl6": -0.7, "Cl7": -0.67, "Cl8": -0.72}, "work_function_eV": {"clean": 5.07, "with_it": 5.42}, "largest_move_of_a_slab_atom_Å": 0.14, "wavenumbers_cm-1": "67i 18 26 39 46 53 70 73 82 104 126 133 172 175 181 218 231 258 351 428 471 533 550 572", "structure_Å": "Cl1 0.00 0.00 5.48; Si2 0.19 0.07 3.45; Cl3 0.86 -1.77 2.82; Cl4 -1.67 0.45 2.64; Si5 1.67 1.75 2.68; Cl6 1.73 2.93 4.44; Cl7 0.57 3.57 1.75; Cl8 3.69 1.21 2.69; Si(s) 1.41 0.91 0.05; Si(s) 0.23 3.26 -0.56"}}, "notes": ["Si2Cl6* is taken as it lands from the gas, with no full bond from its Si to the slab. A form with one may be much lower, and may be the one in which it lands on another face.", "In RPBE the reactant lies above the free molecule at this structure, so that method's rates here mean little."], "run_times": ["a search for a fragment's poses with the learned potential PET-MAD (68 atoms): 346 s on 16 vCPUs (AMD EPYC).", "a search for a step's saddles with the learned potential PET-MAD (68 atoms): 1,187 s on 16 vCPUs (Intel Xeon).", "rev-vdW-DF2 search for a saddle and its ends in our DFT code, with the learned potential PET-MAD choosing the steps (68 atoms): 750 s on 16 vCPUs (Intel Xeon).", "rev-vdW-DF2 relaxation of a slab in our DFT code (60 atoms): 35 s on 16 vCPUs (Intel Xeon).", "rev-vdW-DF2 single point on a slab in our DFT code, with a search for lower electronic states, 3 runs (60 to 68 atoms): 21 to 391 s each on 16 vCPUs (AMD EPYC, Intel Xeon).", "r²SCAN+rVV10 single point on a slab in our DFT code, with a search for lower electronic states, 2 runs (60 to 68 atoms): 82 to 94 s each on 16 vCPUs (AMD EPYC, Intel Xeon).", "optB88-vdW single point on a slab in our DFT code, with a search for lower electronic states, 2 runs (60 to 68 atoms): 38 to 73 s each on 16 vCPUs (Intel Xeon).", "RPBE single point on a slab in our DFT code, with a search for lower electronic states, 2 runs (60 to 68 atoms): 33 to 134 s each on 16 vCPUs (Intel Xeon).", "searches for saddles and their ends with a learned potential, and not DFT (68 atoms): 34 s on one shared H100.", "rev-vdW-DF2 force constants of an adsorbate by finite differences in our DFT code, 2 runs (68 atoms): 198 to 223 s each on 16 vCPUs (AMD EPYC)."]}